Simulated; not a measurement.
{"formula": "Ni2Ir", "space_group": "P-3m1", "property": "relaxed structure and formation energy", "method": {"name": "r²SCAN", "program": "dft", "known_error": "On magnetic metals in our tests, it missed measured formation enthalpies by 0.08 eV per atom and volumes by 2% on average. Its competing phases and elements may have used any of our builds. Put on one zero, their energies agreed within 0.13 meV per atom in nine of ten, but about one magnetic run in fifty ended in another state."}, "notes": ["A learned potential took the relaxation's first steps, and DFT finished it. No distortion of lower symmetry was looked for, except any that an order of spins or orbitals brings, so the crystal may be unstable against one.", "The values with spin–orbit coupling rest on a further run, with no atom moved and the spins started along c. All the others leave it out.", "The hull is built from a list of measured and predicted phases of these elements, in the same method. Most of those were relaxed by a learned potential and then loosely by DFT, which in a few left the potential's cell as it was.", "In our tests the cohesive energies of 22 transition metals missed by 0.4 eV per atom on average, and a compound carries its elements' errors in proportion.", "The states at the Fermi level are averaged over about 0.1 eV.", "The formation energy is relative to ferromagnetic fcc Ni and fcc Ir.", "r²SCAN can give a metal moments that are too large, or that the real one lacks, and can choose the wrong order."], "values": {"formation_energy_eV_per_atom": 0.051, "energy_above_hull_meV_per_atom": 65, "cohesive_energy_eV_per_atom": 5.43, "band_gap_eV": 0.0, "states_at_fermi_level_per_eV_per_atom": 1.07, "unenhanced_sommerfeld_coefficient_mJ_per_K2_per_mol_of_atoms": 2.53, "density_g_per_cm3": 14.07, "volume_Å3_per_atom": 12.18, "magnetic_order": "ferromagnetic", "kind_of_order_is_decided_in_this_method": true, "net_moment_μB_per_formula_unit": 2.17, "formation_energy_with_spin_orbit_eV_per_atom": 0.043, "band_gap_with_spin_orbit_eV": 0.0, "states_at_fermi_level_with_spin_orbit_per_eV_per_atom": 1.15, "dimensions_of_bonding": 3, "is_polar": false, "nearest_neighbours_Å": {"Ni–Ni": 2.47, "Ni–Ir": 2.59}, "neighbours": {"Ni": "9 Ni (3 at 2.47 and 6 at 2.62 Å) and 3 Ir at 2.59 Å [cuboctahedron]", "Ir": "6 Ni at 2.59 Å and 6 Ir at 2.62 Å [cuboctahedron]"}, "lowest_mixture_of_other_formulas": [{"formula": "NiIr", "space_group": "I4_1/amd", "share_of_atoms": 0.667, "formation_energy_eV_per_atom": -0.021, "structure_is_from": "Alexandria"}, {"formula": "Ni", "share_of_atoms": 0.333}], "energy_above_that_mixture_meV_per_atom": 65}, "structure": {"cell": {"a": 2.615, "c": 6.168}, "sites": [["Ni", "2d", "1/3", "2/3", 0.342], ["Ir", "1a", 0, 0, 0]], "relaxed_in": "r²SCAN", "before_relaxation": {"source": "a calculated one from the Alexandria database", "space_group": "P-3m1", "cell": {"a": 2.64, "c": 6.192}, "sites": [["Ni", "2d", "1/3", "2/3", 0.3406], ["Ir", "1a", 0, 0, 0]]}}, "notes_on_the_results": {"notes": ["Another structure of this formula, one from Alexandria in space group Cmcm, lies 19 meV per atom below the crystal. That structure has a formation energy of 0.033 eV per atom and 11.9 Å³ per atom, and is listed with 6 atoms in its primitive cell. On its own mesh of k-points, that structure's gap is zero in r²SCAN."]}, "run_times": {"relaxation_and_ground_state": ["The learned potential PET-OMat, first guess at the structure, which DFT may not use (3 atoms): 10 s on 4 vCPUs (AMD EPYC).", "r²SCAN single point, 12 runs: from 6 s (3 atoms, 243 k-points, spin-polarised) to 24 s (6 atoms, 900 k-points, spin-polarised, light settings) on 4 vCPUs (Intel Xeon), summing to 2.8 min.", "r²SCAN single point, 6 runs (spin-polarised): from 7 s (6 atoms, 972 k-points, light settings) to 31 s (12 atoms, 512 k-points, light settings) on 16 vCPUs (Intel Xeon), summing to 2.0 min.", "r²SCAN relaxation (3 atoms, 1,125 k-points, spin-polarised, 5 steps): 17 s on 4 vCPUs (Intel Xeon).", "r²SCAN relaxation, 6 runs (spin-polarised): from 18 s (6 atoms, 512 k-points, 7 steps) to 37 s (6 atoms, 3,528 k-points, 4 steps) on 16 vCPUs (Intel Xeon), summing to 2.7 min.", "r²SCAN single point with band energies (3 atoms, 7,056 k-points, bands at 639 k-points, spin-polarised): 18 s on 16 vCPUs (Intel Xeon).", "r²SCAN single point with density of states (3 atoms, 4,608 k-points, spin-polarised): 56 s on 4 vCPUs (Intel Xeon).", "r²SCAN+SOC single point with density of states (3 atoms, 4,608 k-points): 50 s on 16 vCPUs (Intel Xeon).", "Together these used 1.8 vCPU-hours."]}}